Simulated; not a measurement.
{"property": "XPS core-level shifts at a defect", "host": "β-Ga₂O₃", "formula": "Ga2O3", "space_group": "C2/m", "defect": "Se on a site of O", "symbol": "Se_O(0)", "charge": 0, "series": ["Core-level shifts of the host's atoms around a guest on a site of O in β-Ga₂O₃"], "method": "Every value is calculated by DFT, and not measured, in the plane-wave PAW program VASP 6.6.1. The cell has 170 sites, on a lattice from r²SCAN in our DFT code, with one mean-value k-point, a cutoff of 410 eV, a finer grid for the density than usual and the PAW files Ga_d_GW, O and Se_GW. The start is the lowest state of this charge in an earlier search of many sites, shapes and spins, in r²SCAN and HSE06. Its relaxation is in the meta-GGA r²SCAN, as a closed shell. That state's bonds, charges and core levels are used to choose at most three atoms, within 5.5 Å of the defect. On that structure, r²SCAN, the screened hybrid HSE06 and the GGA PBEsol give each one's binding energy as the difference of two total energies (ΔSCF), without and with a whole core hole. Its electron leaves the cell, the valence electrons relax, and the atoms and the other core electrons are held. The hole has no spin, and there is no spin–orbit coupling. Such an energy holds a constant of the PAW file, so only its shift is given, from a reference in the same supercell. Our own code aligns each cell with the perfect one by its far atoms' core levels, and takes out the potential of a charged defect's images, as Kumagai and Oba's point charges (Phys. Rev. B 89, 195205) in the crystal's calculated static permittivity. Bader charges are from critic2, with the smooth valence density summed in the whole density's basins, so they can differ from all-electron ones. The warm-ups start from neutral atoms' density, which in a charged cell draws a harmless warning from VASP's mixer (BRMIX).", "definitions": "A positive shift is to a higher binding energy. It's that between two peaks of one sample, with one Fermi level, in the limit of few defects. A defect that moves the Fermi level also moves all the peaks together, which isn't counted. A charged defect's own potential is counted, with no screening by free carriers or by a nearby defect of the other sign. The initial-state part is from the Kohn–Sham core level in the ground state, and the screening part is the rest, which is negative where the electrons screen the hole better than at the reference. The final state is the one that an SCF with a closed shell reached, and there are no satellites, widths or intensities. Few atoms lie beside a dilute defect, so a shift doesn't show that its peak could be seen. A small v is a vacancy.", "lab_check": "This method missed its lab check, whose mark was a mean miss of 25%. On 36 shifts of a host's atom with one or two known bonds changed, r²SCAN's mean miss was 0.63 eV, or 56% of the measured shifts' mean size (59% in HSE06 and 52% in PBEsol). Of the 34 that were measured at 0.3 eV or more, it gave 33 the right sign and 1 almost no shift, but it gave the smaller shift of Si–H in silicon the wrong sign. All are lines of O, C, Si, Ge or As, so no metal's line was checked, and none was measured at a lone defect in a bulk crystal. They are of the same bond at a surface, at an interface or in a film, where its strain, screening and charge differ. Our shift was too large in 13 of the 14 where our defect was charged (mostly O–H), and too small in 15 of the 22 where it was neutral. On 6 shifts between two forms of a guest, mostly in heavily doped or implanted samples, r²SCAN's mean miss was 2.55 eV (89%), with every sign right. Most of that miss is from two shifts in SiO₂ between forms of opposite charge, which it made about 2.5 times too large.", "known_error": "In our tests in r²SCAN, a cell about twice as large moved 35 shifts at 16 charged defects by a mean 0.02 eV (1.5% of their mean size) and at most 0.08, and 12 shifts at 6 neutral ones by a mean 0.04 eV (6%) and at most 0.15, at a deep defect in silicon. A cutoff of 600 eV with harder PAW files for the light elements moved 20 shifts by a mean 0.01 eV (0.7%). Like atoms' core levels in the perfect cells differ by up to 0.04 eV, and mostly by under 0.01, so a shift of under 0.1 eV means little. Searching 47 defects again, with three times the random moves, found a state that was over 0.1 eV lower at 5 of their 154 stable charges (3%), all in oxides.", "notes": ["Se's own line isn't given, as this defect is the reference for Se's other forms in this crystal."], "lines": [{"line": "Ga 2p", "atom": "Ga2", "which": "the Ga whose bonds the defect changes most, or one of several such, which is on or near a site of its own, 2.3 Å from the nearest part of the defect", "neighbours_in_r²SCAN": "3 O at 1.82 to 1.85 Å and 1 Se at 2.27 Å", "Bader_charge_in_r²SCAN_e": 1.73, "against": "the line of Ga on the same kind of site in the perfect crystal", "shift_eV": {"r²SCAN": 0.08, "HSE06": 0.06, "PBEsol": 0.07}, "shift_from_the_mean_line_of_all_its_sites_eV": {"r²SCAN": 0.12, "HSE06": 0.11, "PBEsol": 0.13}, "agreement_between_methods": "The three methods agree that it's within 0.1 eV of zero. They span 0.02 eV.", "parts_in_r²SCAN_eV": {"initial_state": 0.41, "screening": -0.33}, "alignment_and_images_included_in_r²SCAN_eV": 0.08, "reference_sites_in_r²SCAN": [{"is_this_atom's": true, "share": 0.5, "neighbours": "4 O at 1.84 to 1.87 Å", "Bader_charge_e": 1.91, "shift_from_the_mean_eV": 0.04}, {"share": 0.5, "neighbours": "6 O at 1.94 to 2.08 Å", "Bader_charge_e": 2.0, "shift_from_the_mean_eV": -0.04}]}, {"line": "O 1s", "atom": "O7", "which": "of the O at and around the defect, the one with the largest initial-state shift, which is on or near a site of its own, 2.9 Å from the nearest part of the defect", "neighbours_in_r²SCAN": "4 Ga at 1.89 to 2.11 Å", "Bader_charge_in_r²SCAN_e": -1.31, "against": "the line of O on the same kind of site in the perfect crystal", "shift_eV": {"r²SCAN": -0.29, "HSE06": -0.29, "PBEsol": -0.27}, "shift_from_the_mean_line_of_all_its_sites_eV": {"r²SCAN": -0.19, "HSE06": -0.19, "PBEsol": -0.16}, "agreement_between_methods": "The three methods agree on the sign. They span 0.02 eV, or 7% of their mean size.", "parts_in_r²SCAN_eV": {"initial_state": -0.19, "screening": -0.1}, "alignment_and_images_included_in_r²SCAN_eV": 0.08, "reference_sites_in_r²SCAN": [{"is_this_atom's": true, "share": 0.33, "neighbours": "4 Ga at 1.87 to 2.08 Å", "Bader_charge_e": -1.31, "shift_from_the_mean_eV": 0.1}, {"share": 0.33, "neighbours": "3 Ga at 1.84 to 1.94 Å", "Bader_charge_e": -1.3, "shift_from_the_mean_eV": 0.12}, {"share": 0.33, "neighbours": "3 Ga at 1.84 to 1.94 Å", "Bader_charge_e": -1.3, "shift_from_the_mean_eV": -0.22}]}, {"line": "O 1s", "atom": "O16", "which": "of the O at and around the defect, the one with the largest positive initial-state shift, which is on or near a site of its own, 3.2 Å from the nearest part of the defect", "neighbours_in_r²SCAN": "3 Ga at 1.82 to 1.91 Å", "Bader_charge_in_r²SCAN_e": -1.29, "against": "the line of O on the same kind of site in the perfect crystal", "shift_eV": {"r²SCAN": 0.08, "HSE06": 0.09, "PBEsol": 0.08}, "shift_from_the_mean_line_of_all_its_sites_eV": {"r²SCAN": 0.2, "HSE06": 0.22, "PBEsol": 0.19}, "agreement_between_methods": "The three methods agree that it's within 0.1 eV of zero. They span 0.01 eV.", "parts_in_r²SCAN_eV": {"initial_state": 0.15, "screening": -0.07}, "alignment_and_images_included_in_r²SCAN_eV": 0.08, "reference_sites_in_r²SCAN": [{"share": 0.33, "neighbours": "4 Ga at 1.87 to 2.08 Å", "Bader_charge_e": -1.31, "shift_from_the_mean_eV": 0.1}, {"is_this_atom's": true, "share": 0.33, "neighbours": "3 Ga at 1.84 to 1.94 Å", "Bader_charge_e": -1.3, "shift_from_the_mean_eV": 0.12}, {"share": 0.33, "neighbours": "3 Ga at 1.84 to 1.94 Å", "Bader_charge_e": -1.3, "shift_from_the_mean_eV": -0.22}]}], "structure_in_r²SCAN": {"shape": "One Se lies 0.49 Å from a 3-fold site of O, with 5 Ga at 2.27 to 2.91 Å and 5 O at 2.82 to 2.94 Å. The site of O that holds Se is of kind 3 of 3, which has 3 Ga at 1.84 to 1.94 Å in the perfect crystal.", "largest_force_eV_per_Å": 0.02, "triplet_above_the_closed_shell_at_this_structure_and_k_point_eV": 3.24, "nearest_and_most_shifted_atoms": {"columns": "atom, x, y and z (Å from the defect's middle), Bader charge (e), and initial-state shift (eV; Ga 2p and O 1s) from its own site in the perfect crystal, or for one of the defect's own atoms from its reference", "rows": ["Se1 0.000 0.000 0.000 -0.82 –", "Ga2 -1.067 0.004 -2.005 +1.73 +0.41", "Ga3 -0.868 1.654 1.430 +1.86 +0.22", "Ga4 -0.864 -1.651 1.440 +1.86 +0.21", "O5 2.078 -1.548 -1.125 -1.30 -0.17", "O6 2.073 1.556 -1.129 -1.30 -0.17", "O7 1.112 1.598 2.088 -1.31 -0.19", "O8 1.110 -1.594 2.096 -1.31 -0.19", "Ga9 2.380 -1.515 0.701 +1.90 +0.02", "Ga10 2.384 1.526 0.695 +1.90 +0.02", "O11 -0.979 0.002 2.768 -1.31 -0.02", "O12 0.438 0.005 -3.076 -1.30 +0.06", "O13 -0.477 -3.112 0.179 -1.30 -0.04", "O14 -0.479 3.114 0.165 -1.30 -0.04", "O15 -1.974 -1.576 -2.002 -1.29 +0.14", "O16 -1.978 1.581 -2.010 -1.29 +0.15"]}, "primitive_cell_Å": ["0.0000 3.0398 0.0000", "-1.3888 0.0000 5.6410", "6.1283 -1.5199 0.0022"], "supercell_matrix": [[-2, -2, -1], [-4, 1, 0], [1, -1, -2]], "nearest_image_Å": 12.6}, "run_times": ["r²SCAN relaxation in VASP, with core levels and a triplet's single point (170 atoms): 1,686 s on 16 vCPUs (AMD EPYC).", "r²SCAN relaxation of the perfect cell in VASP, with core levels (170 atoms): 1,010 s on 16 vCPUs (AMD EPYC).", "r²SCAN single point in VASP, and its Bader charges in critic2, 2 runs (170 atoms): 614 to 675 s each on 16 vCPUs (AMD EPYC).", "r²SCAN single points without a core hole and with each, in VASP, from a semilocal warm-up, 3 runs (170 atoms): 1,488 to 2,180 s each on 16 vCPUs (AMD EPYC).", "HSE06 single point without a core hole, in VASP, from a semilocal warm-up, 2 runs (170 atoms): 2,408 to 2,789 s each on 16 vCPUs (AMD EPYC).", "HSE06 single point with a core hole, in VASP, from a semilocal warm-up, 8 runs (170 atoms): 2,048 to 3,583 s each on 16 vCPUs (AMD EPYC, Intel Xeon).", "PBEsol single points without a core hole and with each, in VASP, from a semilocal warm-up, 3 runs (170 atoms): 679 to 1,100 s each on 16 vCPUs (AMD EPYC).", "PBEsol single point without a core hole, in VASP, from a semilocal warm-up (170 atoms): 371 s on 16 vCPUs (AMD EPYC)."]}